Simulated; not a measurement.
{"formula": "Li4Ba3Bi4", "space_group": "Immm", "property": "optical response and colour of a metal", "method": {"name": "r²SCAN+rVV10", "program": "dft", "known_error": "In our tests on 21 metals, its reflectance near 633 nm missed the measured one by 4 percentage points in the median, but by 19 to 28 in copper, TiN and AuAl₂, and in an earlier test by 38 in VN."}, "notes": ["The spectrum is that of independent particles, without local fields or spin–orbit coupling. The free electrons' damping isn't calculated, but taken as 0.1 eV. The transitions between bands are smeared by 0.1 eV, and their lifetimes, which would smooth peaks and dips, are left out.", "A reflectance is a flat surface's at normal incidence, and the colour is that of its mirror reflection in daylight. They and ε are means over polarisations. The film is free-standing and has that mean ε, and the sunlight is AM1.5G. The sphere is far smaller than the wavelength, and a value for a range is a mean over photon energy."], "caution": "Some of these results are doubtful; see the notes after them.", "values": {"unscreened_plasma_energy_of_free_electrons_eV": null, "polarisation_of_plasmon_and_onset": "none, as they are those of the mean ε", "lowest_plasmon_eV": null, "interband_onset_eV": null, "reflectance_percent": {"450 nm": 44, "550 nm": 39, "633 nm": 35, "650 nm": 34}, "permittivity_at_633_nm": {"ε1": 14, "ε2": 4.1}, "interband_ε2": {"0.5 eV": 1.2, "0.75 eV": 1.3, "1 eV": 2.2, "1.25 eV": 3.1, "1.5 eV": 3.7, "2 eV": 4.4, "3 eV": 16, "5 eV": 6.5}, "colour_CIELAB": {"L*": 69, "a*": -2, "b*": -6, "C*": 6}, "sunlight_absorbed_by_an_opaque_piece_percent": 65, "daylight_through_a_10_nm_film_percent": 38, "width_of_hyperbolic_range_eV": 0.14, "absorption_of_a_small_sphere_in_water_um2_per_um3": {"400 to 700 nm": 6.7, "700 to 1350 nm": 2.0}, "mean_interband_ε2_from_800_to_2500_nm": 2.3}, "structure": {"cell": {"a": 5.087, "b": 7.79, "c": 16.713}, "sites": [["Li", "8l", 0, 0.3075, 0.3248], ["Ba", "2a", 0, 0, 0], ["Ba", "4j", 0.5, 0, 0.3688], ["Bi", "4h", 0, 0.1929, 0.5], ["Bi", "4i", 0, 0, 0.2137]], "relaxed_in": "r²SCAN+rVV10", "starting_structure": "a calculated one from the Materials Project"}, "ground_state": {"method": "r²SCAN+rVV10", "program": "dft", "energy_above_hull_meV_per_atom": 0, "magnetic_order": "none"}, "notes_on_the_results": {"notes": ["In this method it is a semimetal, whose few free carriers depend on how the Fermi level is smeared. Their plasma energy comes out about 1.4 eV (1.2 along a, 2.0 along b and 0.6 along c), which is too rough to count as a value, and the plasmon gets none either.", "Up to 8 eV, the mean ε₂ of the transitions between bands has a local peak of 17 at 3.4 eV. It is already over 1 at 0.3 eV, the lowest energy that is looked at, so no onset is given.", "At 633 nm, depending on the polarisation, it reflects 35% along a, 36% along b and 34% along c, a contrast of 2 points.", "Between 0.5 and 5 eV, a small sphere of it in water absorbs with its most prominent peak at 0.50 eV, where its cross-section for each volume is 4.0 μm² per μm³ and ε is −2.3 + 4.8i for the polarisation that absorbs most. By 5 eV that cross-section has risen further, to 83. The sphere's plasmon needs ε₁ near −3.5 and a small ε₂.", "From 0.3 eV, the lowest energy that is looked at, to 0.44 eV the crystal is hyperbolic: ε₁ is negative for one polarisation and positive for another, and in both larger in size than ε₂. The loss matters least at 0.30 eV, where ε is −3.9 + 6.1i along a, −27 + 15i along b and 6.8 + 2.9i along c. Its upper end is set by the negative ε₁, and just beyond it ε is −5.7 + 6.0i along b."]}, "run_times": {"this_property": ["r²SCAN+rVV10 single point with independent-particle optics (11 atoms, 200 k-points, 105 empty bands): 6.3 min on 16 vCPUs (AMD EPYC)."]}}